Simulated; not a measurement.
{"formula": "Ti2CuB2", "space_group": "Cmmm", "property": "orbital make-up of the electronic states", "method": {"name": "r²SCAN, with Löwdin's projections of the states", "program": "our DFT code", "known_error": "In our tests on 61 crystals, our DFT code and VASP agreed within 0.05 eV on a centre and 1 point on a share nine times in ten, but another choice of orbitals often changes a share by 10 to 60% of itself, and typically moves a centre by 0.1 eV, or by 0.3 for an early metal's d and 0.7 for a metal's p."}, "notes": ["Our DFT code projects the states on free atoms' orbitals, made orthogonal by Löwdin's method, and our own script averages over energy, so counts and shares are approximate.", "A shell's centre is the mean energy of the middle 80% of its filled states, over all its element's atoms, and its marks are the means around their 10% and 90% points. Its count includes its share of the bonds, so a formally empty shell has one too.", "Energies are from the Fermi level, and states are counted down to −12 eV, or −17 for Ti 3d and B 2p. A shell may have gaps between its marks, so its centre is a mean and needn't be a level. Weight in a distant band can pull a mark far out, and the centre too.", "Densities of states are of both spins, and are converged to about 5%, except beside narrow peaks and in dips. Those at the Fermi level are averaged over about 0.1 eV, so beside a steep edge they take in its tail.", "The rest of the states lies in shells that aren't named, such as most elements' outer s, or in no orbital, as between the atoms. Most metals' empty p shells aren't projected on, so their neighbours' counts and shares take in part of that weight."], "values": {"filled_shells": {"Ti 3d": {"electrons_per_atom": 2.9, "centre_eV": -2.12, "lower_mark_eV": -5.8, "upper_mark_eV": -0.4}, "Cu 3d": {"electrons_per_atom": 9.6, "centre_eV": -3.46, "lower_mark_eV": -4.3, "upper_mark_eV": -2.4}, "B 2p": {"electrons_per_atom": 2.7, "centre_eV": -4.03, "lower_mark_eV": -8.2, "upper_mark_eV": -1.5}}, "states_at_the_fermi_level_per_eV_per_atom": 0.36, "mean_states_per_eV_per_atom_in_ranges_from_the_fermi_level": {"−1.5 to 0 eV": 0.54, "−0.3 to 0 eV": 0.41, "0 to 0.3 eV": 0.38, "0 to 1.5 eV": 0.45}, "shares_at_the_fermi_level_percent": {"Ti 3d": 71, "B 2p": 10, "Cu 3d": 9, "the rest": 11}, "states_at_the_fermi_level_per_eV_per_atom_of_its_element": {"Ti 3d": 0.63, "Cu 3d": 0.16, "B 2p": 0.087}}, "structure": {"cell": {"a": 3.008, "b": 10.8, "c": 3.312}, "sites": [["Ti", "4i", 0, 0.1399, 0], ["Cu", "2c", 0.5, 0, 0.5], ["B", "4j", 0, 0.2923, 0.5]], "relaxed_in": "r²SCAN", "starting_structure": "a calculated one from the Open Quantum Materials Database"}, "ground_state": {"method": "r²SCAN", "program": "our DFT code", "energy_above_hull_meV_per_atom": 25, "magnetic_order": "none"}, "notes_on_the_results": {"notes": ["Within 1.5 eV of the Fermi level the density of states, per eV and atom and averaged over about 0.1 eV, is highest (0.74) at −0.60 eV. It stays above half of that from −1.38 to −0.12 eV. Within 1.5 eV of the Fermi level it is lowest (0.35) at the lower end of that range."]}, "run_times": {"this_property": ["Our DFT code, r²SCAN single point with density of states (5 atoms, 1,584 k-points, 10,580-point k-mesh for the density of states): 15 s on 16 vCPUs (AMD EPYC)."]}}